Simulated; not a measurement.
{"formula": "YbBO3", "space_group": "R-3c", "property": "lattice thermal conductivity", "of": {"temperature_K": 600}, "method": {"name": "the phonons' Boltzmann equation with three-phonon, four-phonon and isotope scattering but none by spins, and wave-like tunnelling between branches, on forces from r²SCAN", "program": "The DFT code, phono3py 4.13 and FourPhonon 1.3, with our own scripts for the force constants", "known_error": "In our test of r²SCAN near 300 K on 7 crystals with such strongly damped phonons, it was typically a factor of 1.4 from the measured value, and mostly too low. None of those was a metal or a magnet, or held hydrogen."}, "notes": ["The conductivity is a mean over directions, for the perfect lattice as it is at 0 K, whether or not that survives to this temperature.", "The force constants were fitted to the forces in 96 randomly displaced supercells, with Born charges found by perturbation theory with PBEsol+U, on the crystal as relaxed in that, with a U of 5.4 eV on Yb.", "The forces are those of the ferromagnetic state that was calculated, at 0 K. Heat that the spins carry is left out, and so is their scattering of phonons. That scattering would lower the lattice's part, above all where the spins are disordered. In our test at 300 K, MnF₂, MnO and MnTe, and NiO and Fe₂O₃ with a U, came out at 0.7 to 1.4 times their measured conductivities, but Cr₂O₃ at 3.4 times.", "The strongest bonds set the cubic forces' share, which says little of a loosely held atom.", "The carriers' medians are weighted by the heat that each mode carries, and that of the free path needn't be the product of the other two. These medians follow whichever modes still carry the heat, so more scattering can raise them.", "Branches are counted from the lowest at each wavevector.", "The phonons' mesh has 1,089 wavevectors, and a listed mode's share of the heat is that of all its equivalent wavevectors together. The modes nearest Γ also stand for the longer waves that the mesh misses, so their shares, and those of the lowest frequencies, depend on the mesh.", "Tunnelling between branches is in the conductivity, and is left out of the shares of the heat and of the medians.", "The heat capacity and the diffusivity too are the vibrations' alone.", "Wavevectors q are in the reciprocal axes of the conventional cell.", "The values leave out spin–orbit coupling.", "The remaining notes are on the crystal's structure and ground state.", "The measured crystal that matches it was made under high pressure, and may be only metastable at normal pressure.", "A real form can lie above another if it is made at high pressure or temperature. DFT can also misrank two forms, as r²SCAN puts rutile above anatase, and hcp Co above bcc.", "r²SCAN binds trivalent Yb too weakly, by about 0.6 eV for each Yb atom beyond its usual error, and divalent YbCl₂ by 0.4, in our tests against measurement. It also puts Yb's filled 4f levels too high, which narrows the gap of a compound of divalent Yb or closes it.", "Beside the open 4f shell of trivalent Ce, Eu or Yb, the gap in r²SCAN usually opens at the 4f levels, and was 4 to 8 times too narrow in our tests on five oxides.", "r²SCAN can choose the wrong magnetic order, or give one to a crystal that really has none."], "caution": "Some of these results are doubtful; see the notes after them.", "structure": {"cell": {"a": 4.924, "c": 16.302}, "sites": [["Yb", "6b", 0, 0, 0], ["B", "6a", 0, 0, 0.25], ["O", "18e", 0.2798, 0, 0.25]], "relaxed_in": "r²SCAN", "starting_structure": "a measured one from the Crystallography Open Database"}, "values": {"conductivity_W_per_m_K": 3.0, "conductivity_by_axis_W_per_m_K": {"a": 2.7, "b": 2.7, "c": 3.5}, "isotopically_pure_conductivity_W_per_m_K": 3.1, "conductivity_in_100_nm_grains_W_per_m_K": 2.3, "conductivity_by_axis_within_one_100_nm_grain_W_per_m_K": {"a": 2.3, "b": 2.3, "c": 2.4}, "frequency_below_which_heat_is_carried_in_100_nm_grains_cm-1": {"50%": 75, "90%": 221}, "percent_of_heat_by_the_lowest_three_branches_in_100_nm_grains": 65, "lattice_thermal_diffusivity_mm2_per_s": 0.95, "isochoric_heat_capacity_MJ_per_m3_K": 3.11, "heat_carriers": {"median_free_path_nm": 12, "median_speed_km_per_s": 2.8, "median_lifetime_ps": 4.0, "percent_of_heat_capacity_that_carries_half_the_heat": 0.91}, "frequency_below_which_heat_is_carried_cm-1": {"50%": 59, "90%": 168}, "percent_of_heat_by_frequency_cm-1": {"0 to 50": 40, "50 to 100": 33, "100 to 150": 14, "150 to 200": 4, "200 to 250": 3, "250 to 300": 0, "300 to 350": 1, "over 350": 5}, "percent_of_heat_by_branch": {"1": 20, "2": 22, "3": 31, "4": 6, "5": 6, "6": 2, "7 to 30": 13}, "modes_that_carry_the_most_heat": [{"branch": 3, "at": "q = (0, 0, 1/3)", "equivalent_wavevectors": 2, "frequency_cm-1": 34, "speed_km_per_s": 4.9, "lifetime_ps": 90, "percent_of_heat": 10.5}, {"branch": 3, "at": "q = (1/11, 0, 0)", "equivalent_wavevectors": 6, "frequency_cm-1": 44, "speed_km_per_s": 6.1, "lifetime_ps": 9.6, "percent_of_heat": 5.0}, {"branch": 2, "at": "q = (1/11, 0, 0)", "equivalent_wavevectors": 6, "frequency_cm-1": 21, "speed_km_per_s": 3.0, "lifetime_ps": 24, "percent_of_heat": 3.1}, {"branch": 1, "at": "q = (0, 1/11, 1/3)", "equivalent_wavevectors": 6, "frequency_cm-1": 29, "speed_km_per_s": 2.9, "lifetime_ps": 28, "percent_of_heat": 2.9}, {"branch": 3, "at": "q = (1/11, 0, 1/3)", "equivalent_wavevectors": 6, "frequency_cm-1": 58, "speed_km_per_s": 5.7, "lifetime_ps": 5.8, "percent_of_heat": 2.3}, {"branch": 3, "at": "q = (0, 1/11, 1/3)", "equivalent_wavevectors": 6, "frequency_cm-1": 52, "speed_km_per_s": 5.0, "lifetime_ps": 7.2, "percent_of_heat": 2.2}, {"branch": 2, "at": "q = (1/11, 0, 1/3)", "equivalent_wavevectors": 6, "frequency_cm-1": 24, "speed_km_per_s": 2.5, "lifetime_ps": 24, "percent_of_heat": 1.8}, {"branch": 1, "at": "q = (1/11, 0, 0)", "equivalent_wavevectors": 6, "frequency_cm-1": 19, "speed_km_per_s": 2.8, "lifetime_ps": 14, "percent_of_heat": 1.6}], "heat_capacity_weighted_anharmonic_linewidth_percent_of_frequency": 4.2, "cubic_forces_at_classical_thermal_displacements_percent_of_harmonic": 20, "four_phonon_percent_of_heat_carrying_phonons_scattering": 13, "tunnelling_percent_of_conductivity": 13}, "ground_state": {"method": "r²SCAN", "program": "dft", "energy_above_hull_meV_per_atom": 35, "magnetic_order": "ferromagnetic", "kind_of_order_is_decided_in_this_method": false}, "notes_on_the_results": {"notes": ["The conductivity would be 14% higher without four-phonon scattering, and unchanged in the relaxation-time approximation.", "Our own correction for the longest sound waves, which phono3py's mesh samples poorly, gives 12% of the conductivity.", "The grains' walls are taken to scatter every phonon. The conductivity in grains includes 0.39 W/(m K) of tunnelling, which was calculated again with the walls' scattering added to the modes' widths. The values by axis within one grain include tunnelling.", "Tunnelling isn't calculated again for the mean values without four-phonon scattering and with one isotope of each element, but is held at 0.39 W/(m K).", "By the fitted force constants, the lowest optical mode at Γ is 103 cm⁻¹, moving the atoms mostly perpendicular to c, with 69% of its kinetic energy on Yb and 30% on O; and the lowest mode of the waves that double the cell, at q = (0, 1/2, 1), is 46 cm⁻¹, moving the atoms mostly perpendicular to c, with 89% of its kinetic energy on Yb and 10% on O. A mode can be low because its atoms are heavy, so these shares needn't show which atom is held most loosely.", "At 600 K its phonons are strongly damped. Heat then also shifts their frequencies, which is left out, and can change the value by a third or more.", "The fitted force constants give no imaginary phonon.", "Its harmonic spectrum, by frozen waves, isn't settled, since shifts of the atoms by about 0.003 Å changed the energy or the moments by more than harmonic forces allow. So its stability isn't known, and the same may have spoilt the numbers here.", "The remaining notes are on the crystal's structure and ground state.", "The crystal lies 35 meV per atom above another structure of this formula, one built by analogy with a form of ErBO₃, in space group C2/c.", "The magnetic order is undecided, since the lowest states are too close to rank with confidence.", "A distortion to a lower symmetry strains the crystal by up to 0.8% and shifts atoms by up to 0.02 Å, which is averaged out in the structure that is given."]}, "run_times": {"this_property": ["Drawing of randomly displaced supercells: 1 s on 4 vCPUs (Intel Xeon).", "r²SCAN single point, 100 runs (spin-polarised): from 15 s (40 atoms, 12 k-points) to 1.7 min (50 atoms, 40 k-points) on 16 vCPUs (AMD EPYC), summing to 51 min.", "PBEsol+U single point, 4 runs (10 atoms, spin-polarised): from 6 s (48 k-points, light settings) to 80 s (100 k-points) on 4 vCPUs (AMD EPYC), summing to 1.9 min.", "PBEsol+U search for the lowest filling of the orbitals, 2 runs (10 atoms, 3×3×3 k-mesh, spin-polarised, light settings): 6 to 87 s each on 4 vCPUs (AMD EPYC).", "PBEsol+U relaxation (10 atoms, 100 k-points, spin-polarised, 8 steps): 1.9 min on 4 vCPUs (AMD EPYC).", "PBEsol+U relaxation (10 atoms, 320 k-points, spin-polarised, 2 steps): 42 s on 16 vCPUs (AMD EPYC).", "PBEsol+U single point with band energies (10 atoms, 320 k-points, bands at 157 k-points, spin-polarised): 19 s on 16 vCPUs (AMD EPYC).", "PBEsol+U single point with band energies (10 atoms, 320 k-points, bands at 32 k-points, spin-polarised): 34 s on 4 vCPUs (AMD EPYC).", "PBEsol+U DFPT permittivity and Born charges with their ground state (10 atoms, 144 k-points, spin-polarised): 68 s on 16 vCPUs (AMD EPYC).", "phono3py and FourPhonon, phonon Boltzmann transport with three-phonon scattering and randomly sampled four-phonon processes, after a fit of force constants to given forces (10 atoms, 1,089 three-phonon q-points): 4.4 min on 16 vCPUs (Intel Xeon).", "Together these used 16 vCPU-hours."]}}